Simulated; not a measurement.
{"formula": "Hf2TaGa2", "space_group": "P4/mbm", "property": "electric field gradients and quadrupole couplings", "method": {"name": "r²SCAN", "program": "dft", "known_error": "In our tests on 74 crystals, none a known magnet or with a U, 83 quadrupole couplings lay typically 10% from the measured ones, but small ones can be far off, and in four salts with nearly degenerate d orbitals Fe's Mössbauer splittings were mostly 1.6 to 3 times too large."}, "notes": ["The gradients are for atoms at rest. Vzz is the tensor's principal value of largest size. A coupling is the size of eQVzz/h, for the isotope's tabulated quadrupole moment Q (Stone, IAEA, INDC(NDS)-0833, 2021).", "Spin–orbit coupling is left out, which can move the gradients at and beside Hf and Ta. In our tests it moved some heavy elements' by next to nothing, and Bi's in Bi₂Se₃ by over half.", "The gradients are those of the magnetic state, whose order, uneven filling of the orbitals or slight distortion can give a site a gradient or an asymmetry that the structure's symmetry forbids. Where it makes a site's atoms differ, the largest is given. An NQR line leaves out the hyperfine field of that order, which would split it.", "The remaining notes are on the crystal's structure and ground state.", "The magnetic orders were compared without spin–orbit coupling, which is strong on Ta, and can change which is lowest."], "caution": "Some of these results are doubtful; see the notes after them.", "structure": {"cell": {"a": 7.058, "c": 3.648}, "sites": [["Hf", "4g", 0.1774, 0.6774, 0], ["Ta", "2b", 0, 0, 0.5], ["Ga", "4h", 0.3748, 0.8748, 0.5]], "relaxed_in": "r²SCAN", "starting_structure": "a calculated one from the Alexandria database"}, "values": {"sites": {"Hf": {"Vzz_1e21_V_per_m2": 1.63, "asymmetry": 0.57, "isotope": "177Hf", "quadrupole_coupling_size_MHz": 133, "highest_NQR_line_MHz": 27.5}, "Ta": {"Vzz_1e21_V_per_m2": 12.7, "asymmetry": 0.0, "isotope": "181Ta", "quadrupole_coupling_size_MHz": 974, "highest_NQR_line_MHz": 209}, "Ga": {"Vzz_1e21_V_per_m2": -3.51, "asymmetry": 0.36, "Vzz_axis": "at right angles to c", "isotope": "69Ga", "quadrupole_coupling_size_MHz": 14.5, "highest_NQR_line_MHz": 7.4}}}, "ground_state": {"method": "r²SCAN", "program": "dft", "energy_above_hull_meV_per_atom": 56, "magnetic_order": "antiferromagnetic", "kind_of_order_is_decided_in_this_method": false}, "notes_on_the_results": {"notes": ["By Löwdin's projections, Ga's p orbital along the axis of Vzz holds 0.94 electrons, and the two across it 0.84 each on average. These counts move charge from anions to cations, so they compare only between sites with like neighbours, and to about 0.03 electron. In our tests an imbalance of under 0.2 electron followed the gradient poorly.", "At Hf and Ta, a coarser mesh of k-points may change the gradient by up to a quarter, or by 0.04 × 10²¹ V/m² where it is small.", "The remaining notes are on the crystal's structure and ground state.", "The magnetic order is undecided, since the lowest states are too close to rank with confidence. Only some starts reach its moments, and DFT often gives such a metal moments that the real one lacks, so this one's may not be real."]}, "run_times": {"this_property": ["r²SCAN single point with electric field gradients, 2 runs (20 atoms, spin-polarised): 1.9 min (250 k-points) and 3.1 min (588 k-points) on 16 vCPUs (Intel Xeon).", "r²SCAN single point (20 atoms, 250 k-points, spin-polarised): 76 s on 16 vCPUs (Intel Xeon).", "Together these used 99 vCPU-minutes."]}}